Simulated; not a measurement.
{"material": "Pt₃Sn on 3C-SiC(110)", "family": "contacts to silicon carbide", "design": {"semiconductor": "3C-SiC", "face": "(110)", "contact": "Pt3Sn"}, "name": "Pt₃Sn on 3C-SiC(110)", "semiconductor": "3C-SiC", "semiconductor_face": "(110)", "contact": "Pt3Sn", "contact_structure": "relaxed from COD 1523555", "contact_space_group": "Pm-3m", "spin": "none, so any magnetic order is left out", "terminating_element": null, "segregated_element": null, "method": "Periodic cells of alternating semiconductor and contact, each with two interfaces and its own orientation of the contact, which takes the strain. The learned potential PET-MAD chose each cell's endings and arrangement. Our DFT code then relaxed all but the semiconductor's middle in r²SCAN (PAW, 480 eV). A barrier joins r²SCAN's Fermi level to the bulk's HSE06 band edges through the electrostatic potential in that middle, with spin–orbit coupling in the valence edge. It and the interface energy are means of the cell's two interfaces. The interface energy is against the bulk semiconductor and the strained contact, whose strain energy is the learned potential's, at the chemical potentials given, which are in the middle of any range that is left free, and against the pure element for any added atoms. That with no reservoir has each cell at the potentials that favour it least, of those that the two crystals allow. A relaxation has settled once its forces are under 0.12 eV/Å and the next step promises under 0.03 eV, or once they are under 0.35 eV/Å and two steps have gained under 0.03 eV.", "check_against_measurements": {"summary": "This method failed its comparison with measurements on such contacts. Against 8 published barriers of cleanly laid or reacted contacts on bare 6H-SiC, it was 0.39 eV off (root mean square), and 0.18 eV too high on average. Seven more, on oxygen-covered 3C-SiC, were 0.71 eV too low. Over all 15, the difference between two contacts was 0.51 eV off, which is worse than the 0.41 eV of predicting none, and had the right sign in only 12 of 23 pairs that differ by 0.2 eV or more. Most compounds, and interface energies, are unchecked. The calculated gaps are 0.11 to 0.14 eV under the measured ones in Hara's thesis (Kyoto University). So these values are this method's, and aren't known to be a real contact's.", "properties": {}}, "notes": ["with one cell, the barrier is that of the arrangement found, and another search could give a different one", "every interface is clean and at 0 K; the search lets the outer 3 to 4 Å of each crystal mix, which for a reactive metal can take up most or all of the contact, as that may be only 11 Å thick", "the search is short and can miss the lowest arrangement, and the barriers have no image lowering or band bending", "the k-mesh is shifted to leave out the zone's centre, so states at a band's very edge aren't sampled; a negative barrier means that the Fermi level lies in the band, and its size is rough", "VASP supplied the band edges' small steps from the k-mesh to the true extrema, and the spin–orbit shift"], "electron_barrier_eV": 0.39, "hole_barrier_eV": 1.83, "hse06_band_gap_eV": 2.22, "interface_energy_J_per_m2": 0.09, "interface_energy_with_no_reservoir_J_per_m2": 0.75, "values_are": "means over the cells", "cells_without_a_result": 0, "barrier_standard_error_eV": 0.27, "barrier_standard_error_is": "from the 0.27 eV by which such a contact's cells usually scatter", "chemical_potentials_against_the_elements_eV": {"Si": -0.36, "C": -0.36, "Pt": -0.28, "Sn": -0.85}, "cells": [{"contact_face": "(110)", "contact_strains_percent": [-6.3, -6.3], "area_angstrom2": 40.2, "formula": "C40Pt28Si46Sn8", "electron_barrier_eV": 0.39, "hole_barrier_eV": 1.83, "interface_energy_J_per_m2": 0.09, "k_mesh": [6, 4, 1], "largest_force_eV_per_angstrom": 0.117, "relaxation_settled": true, "thickest_mixed_layer_angstrom": 1.1, "contact_atoms": 36, "contact_atoms_over_3.6_angstrom_from_the_semiconductors": 22, "structure_from_the_learned_potential": {"lattice_angstrom": [[3.079, 4.354, 0.0], [-6.157, 4.354, 0.0], [0.37, 2.304, 38.125]], "species": ["Pt", "Pt", "Pt", "Pt", "Sn", "Sn", "Pt", "Pt", "Pt", "Pt", "Pt", "Pt", "Si", "Si", "Si", "Si", "Si", "Si", "C", "C", "C", "C", "C", "C", "Si", "Si", "Si", "Si", "C", "Si", "C", "Si", "C", "Si", "C", "Si", "C", "Si", "C", "Si", "C", "Si", "C", "Si", "C", "Si", "C", "Si", "C", "Si", "C", "Si", "C", "Si", "C", "Si", "C", "Si", "C", "Si", "C", "Si", "C", "Si", "C", "Si", "C", "Si", "C", "Si", "C", "Si", "C", "Si", "C", "Si", "Si", "Si", "C", "C", "C", "Si", "Si", "C", "Si", "C", "C", "C", "C", "C", "Si", "Si", "Si", "Si", "C", "Si", "Si", "Pt", "Pt", "Si", "Pt", "Pt", "Pt", "Pt", "Sn", "Pt", "Sn", "Pt", "Pt", "Pt", "Pt", "Pt", "Sn", "Sn", "Pt", "Pt", "Pt", "Pt", "Pt", "Pt", "Sn", "Sn"], "cartesian_positions_angstrom": [[0.498, 2.787, -14.983], [-2.569, 5.214, -14.589], [-4.361, 3.145, -14.774], [2.21, 4.767, -14.717], [-0.096, 5.351, -13.516], [-4.841, 5.336, -13.245], [-3.12, 7.472, -12.308], [-2.955, 3.379, -12.292], [-0.07, 3.105, -12.181], [-1.543, 5.714, -10.682], [-1.571, 1.326, -10.649], [-4.586, 5.65, -10.596], [-3.1, 8.389, -10.151], [-0.018, 4.063, -10.09], [-3.039, 4.054, -10.081], [-1.542, 6.536, -8.489], [-1.534, 2.157, -8.467], [1.538, 2.17, -8.444], [-3.084, 7.614, -8.443], [-0.008, 3.249, -8.421], [-3.065, 3.243, -8.419], [-1.54, 5.441, -6.948], [1.54, 5.427, -6.936], [-4.618, 5.432, -6.921], [0.002, 0.001, -6.926], [-0.004, 4.358, -6.92], [-3.076, 4.359, -6.918], [-1.54, 6.532, -5.39], [-3.077, 3.263, -5.391], [-4.619, 6.531, -5.381], [-3.079, 7.617, -5.394], [-1.539, 2.175, -5.387], [-0.002, 3.265, -5.391], [-3.079, 4.354, -3.848], [-1.539, 5.442, -3.848], [-6.157, 4.354, -3.848], [-4.618, 5.442, -3.848], [0.0, 4.354, -3.848], [-1.539, 1.088, -3.848], [-1.539, 6.531, -2.309], [-3.079, 3.265, -2.309], [-4.618, 6.531, -2.309], [-3.079, 7.619, -2.309], [-1.539, 2.177, -2.309], [0.0, 3.265, -2.309], [-3.079, 4.354, -0.77], [-1.539, 5.442, -0.77], [-6.157, 4.354, -0.77], [-4.618, 5.442, -0.77], [0.0, 4.354, -0.77], [-1.539, 1.088, -0.77], [-1.539, 6.531, 0.77], [-3.079, 3.265, 0.77], [-4.618, 6.531, 0.77], [-3.079, 7.619, 0.77], [-1.539, 2.177, 0.77], [0.0, 3.265, 0.77], [-3.079, 4.354, 2.309], [-1.539, 5.442, 2.309], [-6.157, 4.354, 2.309], [-4.618, 5.442, 2.309], [0.0, 4.354, 2.309], [-1.539, 1.088, 2.309], [-1.539, 6.531, 3.848], [-3.079, 3.265, 3.848], [-4.618, 6.531, 3.848], [-3.079, 7.619, 3.848], [-1.539, 2.177, 3.848], [0.0, 3.265, 3.848], [-3.081, 4.352, 5.388], [-1.541, 5.44, 5.395], [-6.156, 4.352, 5.385], [-4.618, 5.442, 5.395], [0.0, 4.354, 5.386], [-1.538, 1.088, 5.389], [-1.539, 2.176, 6.925], [-1.542, 6.526, 6.936], [1.542, 2.176, 6.935], [-3.077, 7.617, 6.925], [0.001, 3.263, 6.927], [-3.081, 3.262, 6.932], [0.0, 4.356, 8.458], [0.003, 0.004, 8.454], [-1.537, 1.085, 8.465], [-3.082, 4.347, 8.468], [-1.546, 5.429, 8.49], [-4.614, 5.437, 8.49], [-3.078, 7.625, 9.969], [-0.001, 3.254, 9.976], [-3.08, 3.213, 9.97], [-1.52, 2.156, 10.01], [-1.564, 6.513, 10.046], [1.546, 2.185, 10.034], [0.116, 4.274, 11.529], [-1.51, 1.066, 11.534], [3.0, 4.231, 11.571], [-3.154, 4.101, 11.566], [-1.59, 5.603, 12.202], [-4.614, 5.718, 12.214], [-1.472, 1.833, 13.294], [-3.048, 7.464, 13.581], [0.137, 3.489, 13.702], [-3.38, 3.271, 13.685], [0.394, 1.071, 14.978], [-1.868, 4.74, 15.28], [0.665, 5.696, 15.451], [1.884, 3.421, 15.987], [-1.672, 7.255, 16.105], [-0.599, 2.922, 16.888], [-3.835, 5.334, 17.02], [1.67, 3.157, 18.652], [-1.361, 5.201, 18.293], [0.116, 0.867, 18.637], [-2.958, 2.942, 18.205], [-2.098, 7.133, 20.133], [0.604, 5.215, 20.228], [-3.668, 4.975, 19.901], [-0.868, 2.989, 19.954], [0.124, 0.725, 21.516], [-2.892, 3.152, 21.799], [1.586, 2.963, 21.452], [-1.524, 5.335, 22.05]]}, "structure_relaxed_in_r2scan": {"lattice_angstrom": [[3.079, 4.354, 0.0], [-6.157, 4.354, 0.0], [0.38, 2.387, 38.207]], "species": ["Pt", "Pt", "Pt", "Pt", "Sn", "Sn", "Pt", "Pt", "Pt", "Pt", "Pt", "Pt", "Si", "Si", "Si", "Si", "Si", "Si", "C", "C", "C", "C", "C", "C", "Si", "Si", "Si", "Si", "C", "Si", "C", "Si", "C", "Si", "C", "Si", "C", "Si", "C", "Si", "C", "Si", "C", "Si", "C", "Si", "C", "Si", "C", "Si", "C", "Si", "C", "Si", "C", "Si", "C", "Si", "C", "Si", "C", "Si", "C", "Si", "C", "Si", "C", "Si", "C", "Si", "C", "Si", "C", "Si", "C", "Si", "Si", "Si", "C", "C", "C", "Si", "Si", "C", "Si", "C", "C", "C", "C", "C", "Si", "Si", "Si", "Si", "C", "Si", "Si", "Pt", "Pt", "Si", "Pt", "Pt", "Pt", "Pt", "Sn", "Pt", "Sn", "Pt", "Pt", "Pt", "Pt", "Pt", "Sn", "Sn", "Pt", "Pt", "Pt", "Pt", "Pt", "Pt", "Sn", "Sn"], "cartesian_positions_angstrom": [[0.478, 2.747, -15.011], [-2.494, 5.164, -14.596], [-4.327, 3.113, -14.8], [2.238, 4.694, -14.702], [-0.048, 5.33, -13.522], [-4.765, 5.324, -13.283], [-3.093, 7.503, -12.238], [-2.936, 3.371, -12.293], [-0.072, 3.042, -12.196], [-1.531, 5.73, -10.669], [-1.636, 1.38, -10.628], [-4.581, 5.657, -10.602], [-3.139, 8.461, -10.128], [-0.032, 4.04, -10.113], [-3.034, 4.06, -10.084], [-1.548, 6.55, -8.485], [-1.545, 2.167, -8.443], [1.537, 2.173, -8.448], [-3.092, 7.622, -8.443], [-0.011, 3.241, -8.423], [-3.072, 3.25, -8.412], [-1.543, 5.446, -6.945], [1.534, 5.428, -6.925], [-4.621, 5.437, -6.917], [-0.001, 0.004, -6.924], [-0.009, 4.357, -6.924], [-3.08, 4.366, -6.916], [-1.54, 6.535, -5.395], [-3.078, 3.266, -5.385], [-4.62, 6.534, -5.387], [-3.08, 7.618, -5.386], [-1.542, 2.178, -5.389], [-0.004, 3.265, -5.386], [-3.079, 4.354, -3.848], [-1.539, 5.442, -3.848], [-6.157, 4.354, -3.848], [-4.618, 5.442, -3.848], [0.0, 4.354, -3.848], [-1.539, 1.088, -3.848], [-1.539, 6.531, -2.309], [-3.079, 3.265, -2.309], [-4.618, 6.531, -2.309], [-3.079, 7.619, -2.309], [-1.539, 2.177, -2.309], [0.0, 3.265, -2.309], [-3.079, 4.354, -0.77], [-1.539, 5.442, -0.77], [-6.157, 4.354, -0.77], [-4.618, 5.442, -0.77], [0.0, 4.354, -0.77], [-1.539, 1.088, -0.77], [-1.539, 6.531, 0.77], [-3.079, 3.265, 0.77], [-4.618, 6.531, 0.77], [-3.079, 7.619, 0.77], [-1.539, 2.177, 0.77], [0.0, 3.265, 0.77], [-3.079, 4.354, 2.309], [-1.539, 5.442, 2.309], [-6.157, 4.354, 2.309], [-4.618, 5.442, 2.309], [0.0, 4.354, 2.309], [-1.539, 1.088, 2.309], [-1.539, 6.531, 3.848], [-3.079, 3.265, 3.848], [-4.618, 6.531, 3.848], [-3.079, 7.619, 3.848], [-1.539, 2.177, 3.848], [0.0, 3.265, 3.848], [-3.081, 4.353, 5.388], [-1.541, 5.441, 5.391], [-6.158, 4.354, 5.385], [-4.62, 5.442, 5.39], [-0.001, 4.353, 5.387], [-1.54, 1.088, 5.386], [-1.542, 2.177, 6.925], [-1.544, 6.532, 6.933], [1.538, 2.178, 6.934], [-3.081, 7.619, 6.92], [-0.003, 3.264, 6.925], [-3.082, 3.263, 6.925], [-0.008, 4.358, 8.459], [-0.003, 0.004, 8.453], [-1.544, 1.084, 8.458], [-3.082, 4.353, 8.46], [-1.548, 5.438, 8.477], [-4.619, 5.435, 8.476], [-3.088, 7.62, 9.966], [-0.011, 3.256, 9.977], [-3.08, 3.231, 9.969], [-1.53, 2.158, 10.001], [-1.56, 6.529, 10.019], [1.532, 2.182, 10.012], [0.101, 4.258, 11.545], [-1.532, 1.065, 11.524], [2.981, 4.22, 11.583], [-3.148, 4.144, 11.562], [-1.577, 5.638, 12.178], [-4.648, 5.725, 12.195], [-1.554, 1.923, 13.229], [-3.068, 7.447, 13.599], [0.142, 3.438, 13.708], [-3.461, 3.3, 13.668], [0.46, 1.039, 15.012], [-1.834, 4.701, 15.241], [0.725, 5.705, 15.367], [1.929, 3.442, 16.026], [-1.622, 7.19, 16.145], [-0.573, 2.926, 16.871], [-3.798, 5.294, 17.007], [1.682, 3.13, 18.661], [-1.366, 5.202, 18.316], [0.11, 0.854, 18.674], [-2.919, 2.916, 18.242], [-2.109, 7.11, 20.162], [0.613, 5.207, 20.242], [-3.677, 4.95, 19.902], [-0.855, 2.992, 19.975], [0.15, 0.733, 21.617], [-2.865, 3.162, 21.796], [1.596, 2.982, 21.493], [-1.529, 5.359, 22.133]]}}], "notes_on_the_results": {"notes": ["the search could add or remove atoms at the chemical potentials given, as if from a reservoir, and the interface energy includes what that gained; had the two crystals been their only source, with pure elements left over, the same cells would give 0.75 J/m², or less if those elements reacted in turn"]}, "run_times": ["structure search with the learned potential PET-MAD (122 atoms): 696 s on 16 vCPUs (AMD EPYC).", "r²SCAN relaxation in our DFT code (122 atoms): 90 s on 16 vCPUs (AMD EPYC).", "r²SCAN single point in our DFT code (122 atoms): 285 s on 16 vCPUs (AMD EPYC)."]}